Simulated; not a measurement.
{"formula": "NaNiInCl6", "space_group": "P-31c", "property": "Bader charges", "method": {"name": "r²SCAN+U (U = 2.4 eV on Ni), with Bader's analysis of the density", "program": "our DFT code", "known_error": "In our tests on over 100 crystals, our DFT code's and VASP's mean charges of an element differed by 0.01 e in the median, and by about 0.3 e at most, in perchlorates, where our DFT code's match a calculation with all the electrons."}, "notes": ["A Bader charge is not an oxidation state: in a salt it's usually smaller, and in an alloy it also counts how the atoms share the space.", "Our own script averages the atoms' charges, and gives any maximum of the density on a bond between two like atoms of a non-metal or metalloid to those atoms.", "The remaining notes are on the crystal's structure and ground state.", "In our tests on five chlorides and bromides, the gap in r²SCAN with a U was up to 1.5 eV too narrow.", "r²SCAN+U can choose the wrong magnetic order, or give one to a crystal that really has none."], "caution": "The crystal's structure or ground state is in some doubt; see the notes after the results.", "values": {"mean_charges_e": {"Na": 0.9, "Ni": 1.19, "In": 1.76, "Cl": -0.64}, "mean_basin_volumes_Å3": {"Na": 9.7, "Ni": 10.2, "In": 13.6, "Cl": 30.1}}, "structure": {"cell": {"a": 6.356, "c": 12.302}, "sites": [["Na", "2b", 0, 0, 0], ["Ni", "2c", "1/3", "2/3", 0.25], ["In", "2d", "2/3", "1/3", 0.25], ["Cl", "12i", 0.0128, 0.3655, 0.1362]], "relaxed_in": "r²SCAN+U (U = 2.4 eV on Ni)", "starting_structure": "a calculated one from the Alexandria database"}, "ground_state": {"method": "r²SCAN+U", "program": "our DFT code", "energy_above_hull_meV_per_atom": 3, "magnetic_order": "ferromagnetic", "kind_of_order_is_decided_in_this_method": false}, "notes_on_the_results": {"notes": ["The remaining notes are on the crystal's structure and ground state.", "The magnetic order is undecided, since the lowest states are too close to rank with confidence."]}, "run_times": {"this_property": ["Our DFT code, r²SCAN+U single point with Bader charges (18 atoms, 108 k-points, spin-polarised): 25 s on 16 vCPUs (Intel Xeon)."]}}